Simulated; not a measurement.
{"formula": "CaAgSb", "space_group": "F-43m", "property": "spin–orbit splittings at the band edges", "method": {"name": "r²SCAN with spin–orbit coupling", "program": "dft", "known_error": "In our tests on 11 semiconductors with no atom heavier than tellurium, r²SCAN's split-off energies were typically 5% under the measured ones (in Carrier and Wei, arXiv:cond-mat/0403409), while its gaps are usually too narrow, and its spin splittings have had only one test against measurement (Sakano et al., arXiv:1205.3005)."}, "notes": ["The bands, and so the gap, were made self-consistent with spin–orbit coupling, with no atom moved.", "Coordinates of k are in the reciprocal axes of the conventional cell.", "The remaining notes are on the crystal's structure and ground state.", "With spin–orbit coupling a gap in r²SCAN+rVV10 is usually too narrow, so it needn't be nearer the real one than the gap without."], "caution": "Some of these results are doubtful; see the notes after them.", "values": {"r²SCAN_gap_without_the_coupling_eV": 0.3, "r²SCAN_gap_with_the_coupling_eV": 0.12, "valence_top_at": "Γ", "conduction_bottom_at": "near k = (0.99, 0.01, 0.01)", "valence_split_off_energy_eV": 0.57, "valence_spin_splitting_meV": 0, "conduction_spin_splitting_meV": 7, "conduction_spin_splitting_coefficient_α_eV_Å": 0.24}, "structure": {"cell": {"a": 6.756}, "sites": [["Ca", "4a", 0, 0, 0], ["Ag", "4c", 0.25, 0.25, 0.25], ["Sb", "4b", 0.5, 0.5, 0.5]], "relaxed_in": "r²SCAN+rVV10", "starting_structure": "a calculated one from the Alexandria database"}, "ground_state": {"method": "r²SCAN+rVV10", "program": "dft", "energy_above_hull_meV_per_atom": 69, "magnetic_order": "none"}, "notes_on_the_results": {"notes": ["r²SCAN's gap with the coupling, 0.12 eV, is well under HSE06's with spin–orbit coupling, 0.36, which can make the spin splittings many times too large.", "Without the coupling, the valence edge at Γ is a threefold level. With it, the edge there is fourfold, counting spins, and a twofold level lies 566 meV lower, which is the split-off energy.", "Without the coupling, the conduction edge isn't a threefold level that lies clear of the other bands, so it gets no split-off energy.", "Spins at the valence edge: the band's two branches lie within 1 meV of each other. At Γ the level is fourfold, or nearly, so no one linear coefficient describes it. In the directions that were tried, a step of 0.004 Å⁻¹ parts the two levels nearest the gap as an α of up to 0.09 eV Å would, which doesn't count.", "Spins at the conduction edge: the band's two branches lie 6.5 meV apart. The edge lies 0.017 Å⁻¹ from X, where time reversal makes them meet, and under 1 meV lower than the band there. Near X they part by 2αk, with a linear coefficient α of 0.24 eV Å across [1 0 0] and next to nothing along it. The spins turn the opposite way to k as k goes round the point, in Dresselhaus's pattern. Their component along any one axis makes up at most 50% of their squared length, with each direction of k weighted by its splitting squared. The points that are equivalent to it, or nearly, have other axes, and over them all the share is 33%. Rashba's pattern makes up 0% of the spins' squared length, with the same weights.", "The remaining notes are on the crystal's structure and ground state.", "The crystal lies 69 meV per atom above another structure of this formula, one built by analogy with a form of CaAgAs, in space group P-62m.", "Another structure of this formula, a measured one (COD 1509165) in space group Pnma, lies 61 meV per atom below the crystal.", "In r²SCAN+rVV10, a gap as narrow as this crystal's is often half the real one, or less."]}, "run_times": {"this_property": ["r²SCAN single point, 2 runs (3 atoms): 5 s (5×5×5 k-mesh) and 5 s (8×8×8 k-mesh) on 4 vCPUs (Intel Xeon).", "r²SCAN single point with band energies, 2 runs (3 atoms, 7×7×7 k-mesh): 5 s (bands at 11 k-points) and 8 s (bands at 68 k-points) on 4 vCPUs (Intel Xeon).", "r²SCAN+SOC single point with band energies (3 atoms, 6×6×6 k-mesh, with a search for the band edges over many further k-points): 15 s on 4 vCPUs (Intel Xeon).", "Together these used 2.5 vCPU-minutes."]}}